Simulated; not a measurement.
{"formula": "Ba2BiGaO6", "space_group": "Fm-3m", "property": "Bader charges", "method": {"name": "r²SCAN, with Bader's analysis of the density", "program": "our DFT code", "known_error": "In our tests on over 100 crystals, our DFT code's and VASP's mean charges of an element differed by 0.01 e in the median, and by about 0.3 e at most, in perchlorates, where our DFT code's match a calculation with all the electrons."}, "notes": ["A Bader charge is not an oxidation state: in a salt it's usually smaller, and in an alloy it also counts how the atoms share the space.", "Our own script averages the atoms' charges, and gives any maximum of the density on a bond between two like atoms of a non-metal or metalloid to those atoms.", "Electrons between the atoms, as in an electride, count as an atom's unless the density has a maximum there.", "The values leave out spin–orbit coupling."], "caution": "The crystal's structure or ground state is in some doubt; see the notes after the results.", "structure": {"cell": {"a": 8.225}, "sites": [["Ba", "8c", 0.25, 0.25, 0.25], ["Bi", "4a", 0, 0, 0], ["Ga", "4b", 0.5, 0.5, 0.5], ["O", "24e", 0.2562, 0, 0]], "relaxed_in": "r²SCAN", "starting_structure": "a calculated one from the Alexandria database"}, "values": {"mean_charges_e": {"Ba": 1.59, "Bi": 2.57, "Ga": 2.02, "O": -1.29}, "mean_basin_volumes_Å3": {"Ba": 21.5, "Bi": 12.0, "Ga": 7.1, "O": 12.8}}, "ground_state": {"method": "r²SCAN", "program": "our DFT code", "energy_above_hull_meV_per_atom": 5, "magnetic_order": "none"}, "notes_on_the_results": {"notes": ["The remaining notes are on the crystal's structure and ground state.", "The ground state's bands, in r²SCAN, touch or overlap only slightly, and that functional can close a real gap."]}, "run_times": {"this_property": ["Our DFT code, r²SCAN single point with Bader charges (10 atoms, 9×9×9 k-mesh): 10 s on 4 vCPUs (AMD EPYC)."]}}